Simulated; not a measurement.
{"formula": "La2IrO5", "space_group": "I4/m", "property": "a calculation that gave no result", "of": {"calculation": "a calculation of masses in HSE06", "settings": {"carriers": "both"}}, "method": {"name": "a calculation of masses in HSE06, for the crystal as relaxed in r²SCAN", "program": "dft"}, "notes": ["The remaining notes are on the crystal's structure and ground state.", "Without a U, r²SCAN can turn an insulating oxide or halide with moments into a metal.", "The magnetic orders were compared without spin–orbit coupling, which is strong on Ir, and can change which is lowest.", "r²SCAN can give a metal moments that are too large, or that the real one lacks, and can choose the wrong order."], "caution": "The crystal's structure or ground state is in some doubt; see the notes after the results.", "structure": {"cell": {"a": 9.092, "c": 5.802}, "sites": [["La", "8h", 0.1069, 0.3196, 0], ["Ir", "4e", 0, 0, 0.2611], ["O", "4d", 0, 0.5, 0.25], ["O", "16i", 0.0942, 0.8111, 0.2467]], "relaxed_in": "r²SCAN", "starting_structure": "a calculated one from the Open Quantum Materials Database"}, "ground_state": {"method": "r²SCAN", "program": "dft", "energy_above_hull_meV_per_atom": 29, "magnetic_order": "antiferromagnetic", "kind_of_order_is_decided_in_this_method": false}, "notes_on_the_results": {"notes": ["It was stopped before it finished.", "The remaining notes are on the crystal's structure and ground state.", "The magnetic order is undecided, since the states that were compared may fill their orbitals differently.", "In its magnetic order, a distortion strains the crystal by up to 0.6% and shifts atoms by up to 0.04 Å, which is averaged out in the structure that is given."]}, "run_times": {"this_calculation": ["HSE06 single point with band energies, 260 runs (32 atoms, 24 k-points, spin-polarised): from 11 min (bands at 1 k-point) to 44 min (bands at 7 k-points) on 32 vCPUs, summing to 77 h."]}}